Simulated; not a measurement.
{"formula": "MnIr", "space_group": "P4/mmm", "property": "dilute substitutional solute", "of": {"solute": "W"}, "method": {"name": "r²SCAN supercell, relaxed in a fixed cell and corrected for its strain", "program": "dft", "known_error": "In pure non-magnetic metals, plain r²SCAN missed 22 measured heats of solution by 0.13 eV on average and up to 0.5, 32 changes of volume by 0.6 Å³ and up to 3.8, with transition metals' the worst, and 18 bindings with a vacancy by 0.07 eV and up to 0.2, and all three heats at saturation were 0.3 to 0.7 eV too high; no compound was checked; no magnet was checked in this functional."}, "notes": ["One atom of W took the place of one of Mn or Ir in an antiferromagnetic supercell of 64 atoms that repeats every 10.6 Å, and the atoms were relaxed in the fixed cell. Each of two unlike sites was calculated.", "No site between the atoms was calculated. Each relaxation kept its starting symmetry, so a lower form with less would have been missed. Zero-point motion and the entropy of vibrations are left out.", "The values leave out spin–orbit coupling.", "The remaining notes are on the crystal's structure and ground state.", "r²SCAN can give a metal moments that are too large, or that the real one lacks, and can choose the wrong order.", "r²SCAN's large moments on Mn made several metals' volumes over 5% too large in our tests."], "structure": {"cell": {"a": 2.739, "c": 3.613}, "sites": [["Mn", "1a", 0, 0, 0], ["Ir", "1d", 0.5, 0.5, 0.5]], "relaxed_in": "r²SCAN", "starting_structure": "a measured one from the Crystallography Open Database"}, "values": {"replaces": "Mn", "heat_of_solution_from_its_element_eV": -0.32, "chemical_potential_of_the_replaced_atom_for_that_heat_from_its_element_eV": -0.91, "heat_of_solution_at_saturation_eV": 0.25, "change_of_volume_Å3_per_solute_atom": 5.5, "solute_moment_μB": 0.1}, "ground_state": {"method": "r²SCAN", "program": "dft", "energy_above_hull_meV_per_atom": 0, "magnetic_order": "antiferromagnetic"}, "notes_on_the_results": {"notes": ["Its heat of solution on Mn is −0.32 eV, counted from bcc W (space group Im-3m), so dissolving it gives off heat. That is for the growth of the host that favours the solute most, with a chemical potential, counted from the element at 0 K, of −0.91 eV for Mn, in equilibrium with solid MnIr₇ from Alexandria. It would be 0.84 eV on Ir, in the growth that favours each. At saturation the heat on Mn is 0.25 eV, with chemical potentials, counted from the elements at 0 K, of −0.10 eV for W and −0.44 eV for Mn, in equilibrium with solid WIr from the Materials Project. The higher that is, the less dissolves.", "Relaxing moves the nearest atoms: 8 Ir by 0.01 Å inwards on average; 4 Mn by 0.07 Å outwards on average. By the cell's stress and the host's bulk modulus, each atom of W would swell the crystal by 5.5 Å³, or 41% of a mean atom's volume. For the fixed cell's strain, 0.02 eV has been taken off its energy there. The W has a moment of 0.15 μB. A real solute's may fluctuate or be screened, which this calculation can't show, and its size and heat depend on it."]}, "run_times": {"this_property": ["Choice of a supercell: 3 s on 16 vCPUs (Intel Xeon).", "r²SCAN single point, 3 runs (4 atoms, 3,072 k-points, spin-polarised): 15 to 18 s each on 4 vCPUs (AMD EPYC), summing to 50 s.", "r²SCAN single point, 6 runs (64 atoms, spin-polarised): from 38 s (16 k-points) to 4.4 min (192 k-points) on 16 vCPUs, summing to 12 min.", "r²SCAN relaxation in a fixed cell, 4 runs (64 atoms, 16 k-points, spin-polarised): from 43 s to 1.9 min (both of those: 4 steps) on 16 vCPUs, summing to 5.0 min.", "Together these used 4.5 vCPU-hours.", "Its runs, timed or not, include those on the perfect crystal, but not any shared ones behind its elements' energies and its competing phases."]}}